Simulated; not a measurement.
{"formula": "TiPN3", "space_group": "P-1", "property": "orbital make-up of the electronic states", "method": {"name": "r²SCAN, with Löwdin's projections of the states", "program": "our DFT code", "known_error": "In our tests on 61 crystals, our DFT code and VASP agreed within 0.05 eV on a centre and 1 point on a share nine times in ten, but another choice of orbitals often changes a share by 10 to 60% of itself, and typically moves a centre by 0.1 eV, or by 0.3 for an early metal's d and 0.7 for a metal's p."}, "notes": ["Our DFT code projects the states on free atoms' orbitals, made orthogonal by Löwdin's method, and our own script averages over energy, so counts and shares are approximate.", "A shell's centre is the mean energy of the middle 80% of its filled states, over all its element's atoms, and its marks are the means around their 10% and 90% points. Its count includes its share of the bonds, so a formally empty shell has one too.", "What a shell has below the lowest energy that is counted, as in the 2s bands of N, O and F, is left out, so its count can be short.", "Energies are from the valence-band top, and states are counted down to −12 eV. A shell may have gaps between its marks, so its centre is a mean and needn't be a level. Weight in a distant band can pull a mark far out, and the centre too.", "The shares of the highest filled and the lowest empty state are means over any states that are degenerate with them. Those within 0.3 eV can differ, since a flatter band nearby can outweigh that state.", "The rest of the states lies in shells that aren't named, such as most elements' outer s, or in no orbital, as between the atoms. Most metals' empty p shells aren't projected on, so their neighbours' counts and shares take in part of that weight."], "caution": "The crystal's structure or ground state is in some doubt; see the notes after the results.", "values": {"filled_shells": {"Ti 3d": {"electrons_per_atom": 2.2, "centre_eV": -3.65, "lower_mark_eV": -6.9, "upper_mark_eV": -1.2}, "P 3p": {"electrons_per_atom": 1.3, "centre_eV": -6.5, "lower_mark_eV": -9.5, "upper_mark_eV": -3.7}, "N 2p": {"electrons_per_atom": 4.3, "centre_eV": -3.7, "lower_mark_eV": -7.4, "upper_mark_eV": -0.9}}, "shares_within_0.3_eV_of_the_valence_band_top_percent": {"N 2p": 89, "Ti 3d": 7, "P 3p": 1, "the rest": 3}, "shares_within_0.3_eV_of_the_conduction_band_bottom_percent": {"Ti 3d": 70, "N 2p": 20, "P 3p": 3, "the rest": 6}, "shares_of_the_highest_filled_state_percent": {"N 2p": 94, "Ti 3d": 3, "the rest": 3}, "shares_of_the_lowest_empty_state_percent": {"Ti 3d": 72, "N 2p": 18, "P 3p": 3, "the rest": 7}}, "structure": {"cell": {"a": 2.851, "b": 5.626, "c": 6.397, "alpha": 100.5, "beta": 102.76, "gamma": 90.84}, "sites": [["Ti", "2i", 0.187, 0.3067, 0.3182], ["P", "2i", 0.4204, 0.2132, 0.8234], ["N", "2i", 0.0048, 0.7469, 0.0305], ["N", "2i", 0.3463, 0.4125, 0.6608], ["N", "2i", 0.3568, 0.9314, 0.6971]], "relaxed_in": "r²SCAN", "starting_structure": "a calculated one from the Alexandria database"}, "ground_state": {"method": "r²SCAN", "program": "our DFT code", "energy_above_hull_meV_per_atom": 109, "magnetic_order": "none"}, "notes_on_the_results": {"notes": ["The remaining notes are on the crystal's structure and ground state.", "The crystal lies 109 meV per atom above another structure of this formula, one from our own calculations in space group C2/c.", "At its size, the gap in r²SCAN is typically 20 to 40% too narrow, by our tests, and can be under half the real one."]}, "run_times": {"this_property": ["Our DFT code, r²SCAN single point with density of states (10 atoms, 330 k-points, 1,800-point k-mesh for the density of states): 22 s on 16 vCPUs (Intel Xeon)."]}}